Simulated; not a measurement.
{"series": "Ions by the loss of H from CHBrIₙ, in the gas", "what_changes": "the number of I ligands, n", "about": "These values are gathered from the members' own records, and the series may have further members that aren't given here. A pair of members is compared in the methods that have both. The methods disagree on it if two put it in opposite orders, each by more than any stated margin, and it's otherwise too close to tell if one is within that margin. Signs are counted likewise. A percentage is null where the mean size is within the margin. Agreement between methods doesn't show that they're right.", "quantities": [{"quantity": "the threshold at 0 K of dissociative attachment, with the electron on what is lost, in eV", "methods_and_checks": ["A threshold is the least energy that an electron has to bring for the parts at rest, with no barrier or resonance calculated, and a negative one means that the step gives out energy. Single points in PySCF, in a triple-zeta basis with diffuse functions (quadruple zeta for CCSD(T)), on ωB97X-D3(BJ) structures, with a shared spin–orbit shift and, unless the value is vertical, zero-point energy. A member may never have been made. Each ion has the lowest form that any start reached. Other isomers weren't searched for, and may lie lower. Thresholds of attachment aren't checked against measurements."], "members": [{"member": "e⁻ + CHBr → CBr + H⁻", "note": "The methods disagree on the spin of CHBr: the triplet is lower in PBE0-D3(BJ), by up to 0.05 eV. The relaxed CHBr is taken as the singlet in every method. In the reference determinant of CCSD(T), CHBr is a mixture of spins (⟨S²⟩ is 0.43, against 0.00 for a pure singlet), which makes CCSD(T) less sure.", "ωB97M-V": 2.69, "PBE0-D3(BJ)": 2.71, "r²SCAN-D4": 2.74, "B2GP-PLYP-D3(BJ)": 2.81, "CCSD(T)": 2.65}, {"member": "e⁻ + CHBrI → CBrI + H⁻", "ωB97M-V": 3.07, "PBE0-D3(BJ)": 3.31, "r²SCAN-D4": 3.17, "B2GP-PLYP-D3(BJ)": 3.3, "CCSD(T)": 3.02}, {"member": "e⁻ + CHBrI2 → CBrI2 + H⁻", "ωB97M-V": 3.16, "PBE0-D3(BJ)": 3.14, "r²SCAN-D4": 2.98, "B2GP-PLYP-D3(BJ)": 3.31, "CCSD(T)": 3.17}], "agreement": {"margin": 0.05, "all methods": {"on_each_member's_sign": {"agree": 3, "disagree": 0}, "on_each_pair's_order": {"agree": 2, "disagree": 1}}, "PBE0-D3(BJ) against ωB97M-V": {"on_each_member's_sign": {"agree": 3, "disagree": 0}, "on_each_pair's_order": {"agree": 2, "disagree": 1}, "mean_difference": 0.08, "mean_absolute_difference_as_percent_of_the_mean_size": 3.1, "mean_absolute_difference_in_changes_between_members_as_percent_of_their_mean_size": 55.3}, "r²SCAN-D4 against ωB97M-V": {"on_each_member's_sign": {"agree": 3, "disagree": 0}, "on_each_pair's_order": {"agree": 2, "disagree": 1}, "mean_difference": -0.01, "mean_absolute_difference_as_percent_of_the_mean_size": 3.7, "mean_absolute_difference_in_changes_between_members_as_percent_of_their_mean_size": 59.6}, "B2GP-PLYP-D3(BJ) against ωB97M-V": {"on_each_member's_sign": {"agree": 3, "disagree": 0}, "on_each_pair's_order": {"agree": 2, "disagree": 0, "too_close_to_tell": 1}, "mean_difference": 0.167, "mean_absolute_difference_as_percent_of_the_mean_size": 5.6, "mean_absolute_difference_in_changes_between_members_as_percent_of_their_mean_size": 23.4}, "CCSD(T) against ωB97M-V": {"on_each_member's_sign": {"agree": 3, "disagree": 0}, "on_each_pair's_order": {"agree": 3, "disagree": 0}, "mean_difference": -0.0267, "mean_absolute_difference_as_percent_of_the_mean_size": 1.1, "mean_absolute_difference_in_changes_between_members_as_percent_of_their_mean_size": 12.8}}}, {"quantity": "the threshold at 0 K of dissociative ionisation, in eV", "methods_and_checks": ["A threshold is the least energy that an electron has to bring for the parts at rest, with no barrier or resonance calculated, and a negative one means that the step gives out energy. Single points in PySCF, in a triple-zeta basis with diffuse functions (quadruple zeta for CCSD(T)), on ωB97X-D3(BJ) structures, with a shared spin–orbit shift and, unless the value is vertical, zero-point energy. A member may never have been made. Each ion has the lowest form that any start reached. Other isomers weren't searched for, and may lie lower. The check that follows covers only the members that are marked as within it. On 16 measured thresholds of dissociative ionisation (of halomethanes, three hydrides and three carbonyls), ωB97M-V is off by a mean of 0.25 eV (2.1%), which passes the limit of 3% that was set beforehand, as do its trends."], "members": [{"member": "e⁻ + CHBr → CBr⁺ + H + 2 e⁻", "note": "It's within the check. The methods disagree on the spin of CHBr: the triplet is lower in PBE0-D3(BJ), by up to 0.05 eV. The relaxed CHBr is taken as the singlet in every method. In the reference determinant of CCSD(T), CHBr is a mixture of spins (⟨S²⟩ is 0.43, against 0.00 for a pure singlet), which makes CCSD(T) less sure.", "ωB97M-V": 12.14, "PBE0-D3(BJ)": 12.21, "r²SCAN-D4": 12.35, "B2GP-PLYP-D3(BJ)": 12.04, "CCSD(T)": 12.0}, {"member": "e⁻ + CHBrI → CBrI⁺ + H + 2 e⁻", "ωB97M-V": 12.3, "PBE0-D3(BJ)": 12.18, "r²SCAN-D4": 12.09, "B2GP-PLYP-D3(BJ)": 12.1, "CCSD(T)": 12.21}, {"member": "e⁻ + CHBrI2 → CBrI2⁺ + H + 2 e⁻", "note": "It's within the check.", "ωB97M-V": 11.52, "PBE0-D3(BJ)": 11.31, "r²SCAN-D4": 11.19, "B2GP-PLYP-D3(BJ)": 11.28, "CCSD(T)": 11.46}], "agreement": {"margin": 0.05, "all methods": {"on_each_member's_sign": {"agree": 3, "disagree": 0}, "on_each_pair's_order": {"agree": 2, "disagree": 1}}, "PBE0-D3(BJ) against ωB97M-V": {"on_each_member's_sign": {"agree": 3, "disagree": 0}, "on_each_pair's_order": {"agree": 2, "disagree": 0, "too_close_to_tell": 1}, "mean_difference": -0.0867, "mean_absolute_difference_as_percent_of_the_mean_size": 1.1, "mean_absolute_difference_in_changes_between_members_as_percent_of_their_mean_size": 35.9}, "r²SCAN-D4 against ωB97M-V": {"on_each_member's_sign": {"agree": 3, "disagree": 0}, "on_each_pair's_order": {"agree": 2, "disagree": 1}, "mean_difference": -0.11, "mean_absolute_difference_as_percent_of_the_mean_size": 2.1, "mean_absolute_difference_in_changes_between_members_as_percent_of_their_mean_size": 69.2}, "B2GP-PLYP-D3(BJ) against ωB97M-V": {"on_each_member's_sign": {"agree": 3, "disagree": 0}, "on_each_pair's_order": {"agree": 3, "disagree": 0}, "mean_difference": -0.18, "mean_absolute_difference_as_percent_of_the_mean_size": 1.5, "mean_absolute_difference_in_changes_between_members_as_percent_of_their_mean_size": 17.9}, "CCSD(T) against ωB97M-V": {"on_each_member's_sign": {"agree": 3, "disagree": 0}, "on_each_pair's_order": {"agree": 3, "disagree": 0}, "mean_difference": -0.0967, "mean_absolute_difference_as_percent_of_the_mean_size": 0.8, "mean_absolute_difference_in_changes_between_members_as_percent_of_their_mean_size": 10.3}}}, {"quantity": "the threshold at 0 K of dissociative attachment, with the electron on what remains, in eV", "methods_and_checks": ["A threshold is the least energy that an electron has to bring for the parts at rest, with no barrier or resonance calculated, and a negative one means that the step gives out energy. Single points in PySCF, in a triple-zeta basis with diffuse functions (quadruple zeta for CCSD(T)), on ωB97X-D3(BJ) structures, with a shared spin–orbit shift and, unless the value is vertical, zero-point energy. A member may never have been made. Each ion has the lowest form that any start reached. Other isomers weren't searched for, and may lie lower. Thresholds of attachment aren't checked against measurements."], "members": [{"member": "e⁻ + CHBr → CBr⁻ + H", "note": "The methods disagree on the spin of CHBr: the triplet is lower in PBE0-D3(BJ), by up to 0.05 eV. The relaxed CHBr is taken as the singlet in every method. In the reference determinant of CCSD(T), CHBr is a mixture of spins (⟨S²⟩ is 0.43, against 0.00 for a pure singlet), which makes CCSD(T) less sure.", "ωB97M-V": 1.99, "PBE0-D3(BJ)": 1.74, "r²SCAN-D4": 1.79, "B2GP-PLYP-D3(BJ)": 1.86, "CCSD(T)": 1.92}, {"member": "e⁻ + CHBrI → CBrI⁻ + H", "ωB97M-V": 1.77, "PBE0-D3(BJ)": 1.71, "r²SCAN-D4": 1.61, "B2GP-PLYP-D3(BJ)": 1.71, "CCSD(T)": 1.67}, {"member": "e⁻ + CHBrI2 → CBrI2⁻ + H", "ωB97M-V": 1.58, "PBE0-D3(BJ)": 1.45, "r²SCAN-D4": 1.29, "B2GP-PLYP-D3(BJ)": 1.48, "CCSD(T)": 1.45}], "agreement": {"margin": 0.05, "all methods": {"on_each_member's_sign": {"agree": 3, "disagree": 0}, "on_each_pair's_order": {"agree": 2, "disagree": 0, "too_close_to_tell": 1}}, "PBE0-D3(BJ) against ωB97M-V": {"on_each_member's_sign": {"agree": 3, "disagree": 0}, "on_each_pair's_order": {"agree": 2, "disagree": 0, "too_close_to_tell": 1}, "mean_difference": -0.147, "mean_absolute_difference_as_percent_of_the_mean_size": 8.2, "mean_absolute_difference_in_changes_between_members_as_percent_of_their_mean_size": 46.3}, "r²SCAN-D4 against ωB97M-V": {"on_each_member's_sign": {"agree": 3, "disagree": 0}, "on_each_pair's_order": {"agree": 3, "disagree": 0}, "mean_difference": -0.217, "mean_absolute_difference_as_percent_of_the_mean_size": 12.2, "mean_absolute_difference_in_changes_between_members_as_percent_of_their_mean_size": 31.7}, "B2GP-PLYP-D3(BJ) against ωB97M-V": {"on_each_member's_sign": {"agree": 3, "disagree": 0}, "on_each_pair's_order": {"agree": 3, "disagree": 0}, "mean_difference": -0.0967, "mean_absolute_difference_as_percent_of_the_mean_size": 5.4, "mean_absolute_difference_in_changes_between_members_as_percent_of_their_mean_size": 17.1}, "CCSD(T) against ωB97M-V": {"on_each_member's_sign": {"agree": 3, "disagree": 0}, "on_each_pair's_order": {"agree": 3, "disagree": 0}, "mean_difference": -0.1, "mean_absolute_difference_as_percent_of_the_mean_size": 5.6, "mean_absolute_difference_in_changes_between_members_as_percent_of_their_mean_size": 14.6}}}]}